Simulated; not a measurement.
{"formula": "ZnSe", "space_group": "F-43m", "property": "core-level binding energy in X-ray photoemission", "of": {"line": "Se 3d5/2"}, "method": {"name": "HSE06 without the valence electrons' spin–orbit coupling, with a core electron taken out of one atom in a supercell of 32 atoms, and the valence electrons relaxed (ΔSCF)", "program": "dft", "known_error": "In our tests without moments, this calculation in HSE06 put 15 measured lines of elements past Ti too low by 0.4 to 2.8 eV, so only differences between one element's crystals should be set against measurements."}, "notes": ["The hole leaves the supercell charged. The DFT code adds 0.36 eV for its periodic images, with the electrons' permittivity of 6.4 that it gives in r²SCAN.", "Counted from the valence band's top, an energy tells as much of that top as of the atom's charge, and a spectrum that is counted from the Fermi level would lie higher.", "The energies are the calculation's own, with no measured line to set their scale. In the supercell, the DFT code's search for a lower state of the electrons was off. Satellites, vibrations and surfaces are left out.", "The remaining notes are on the crystal's structure and ground state.", "The gap in r²SCAN is typically 20 to 30% too narrow, by our tests."], "values": {"binding_energy_from_the_valence_band_top_eV": 52.57, "counted_from": "the valence band's top"}, "structure": {"cell": {"a": 5.666}, "sites": [["Zn", "4a", 0, 0, 0], ["Se", "4c", 0.25, 0.25, 0.25]], "relaxed_in": "r²SCAN", "starting_structure": "a measured one from the Crystallography Open Database"}, "ground_state": {"method": "r²SCAN", "program": "dft", "energy_above_hull_meV_per_atom": 0, "magnetic_order": "none"}, "notes_on_the_results": {"notes": ["The same calculation in plain r²SCAN gives 53.92 eV. Part of that difference is the core's own, and alike in all of the element's crystals."]}, "run_times": {"this_property": ["HSE06 single point (2 atoms, 432 k-points): 9 s on 16 vCPUs (AMD EPYC).", "r²SCAN DFPT permittivity and Born charges with their ground state (2 atoms, 7×7×7 k-mesh, 10×10×10 k-mesh for the density and further k-points of its own for the field's response): 8 s on 4 vCPUs (AMD EPYC).", "pydefect, image-charge correction: 2 s on 4 vCPUs (AMD EPYC).", "HSE06 ΔSCF core-level binding energy from a ground state and a spin-polarised core-hole run (32 atoms, 3×3×3 k-mesh): 9.9 min on 16 vCPUs (AMD EPYC).", "r²SCAN single point (2 atoms, 432 k-points): 4 s on 4 vCPUs (AMD EPYC).", "r²SCAN ΔSCF core-level binding energy from a ground state and a spin-polarised core-hole run (32 atoms, 3×3×3 k-mesh): 39 s on 16 vCPUs (AMD EPYC).", "Together these used 2.9 vCPU-hours."]}}